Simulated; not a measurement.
{"formula": "LaMgAuAl2", "space_group": "Imm2", "property": "Mössbauer parameters", "of": {"nucleus": "197Au"}, "method": {"name": "r²SCAN", "program": "dft", "known_error": "Those of linear gold(I) were 11 to 38% too small, and those of square-planar gold(III) up to 1.9 mm/s off, most of all where the measured one is near zero."}, "notes": ["Spin–orbit coupling is left out, which can move the gradients at and beside Au. In our tests it moved some heavy elements' by next to nothing, and Bi's in Bi₂Se₃ by over half.", "The line was fitted to shifts from −1.47 to +2.45 mm/s, so one outside that range may be further off."], "structure": {"cell": {"a": 4.403, "b": 4.453, "c": 11.286}, "sites": [["La", "2a", 0, 0, 0], ["Mg", "2b", 0, 0.5, 0.2544], ["Au", "2a", 0, 0, 0.6252], ["Al", "2a", 0, 0, 0.4023], ["Al", "2b", 0, 0.5, 0.7538]], "relaxed_in": "r²SCAN", "starting_structure": "a calculated one from the Alexandria database"}, "values": {"sites": {"Au": {"isomer_shift_mm_per_s": null, "quadrupole_splitting_mm_per_s": 1.42, "Vzz_1e21_V_per_m2": 12.5, "asymmetry": 0.66, "Vzz_axis": "along a"}}}, "ground_state": {"method": "r²SCAN", "program": "dft", "energy_above_hull_meV_per_atom": 26, "magnetic_order": "none"}, "notes_on_the_results": {"notes": ["The parameters are for atoms at rest. Velocities are for the γ ray of 77.3 keV. The splitting has the sign of eQVzz, for the ground level's tabulated quadrupole moment Q of +547 mb (Stone, IAEA, INDC(NDS)-0833, 2021).", "At Au the isomer shift comes out as +5.23 mm/s.", "By Löwdin's projections in the DFT code, Au's d orbitals hold 9.62 electrons, and dxy + dx²−y² − (dxz + dyz)/2 − dz² is −0.05, with z along the axis of Vzz. These counts move charge from anions to cations, so they compare only between sites with like neighbours, and to about 0.03 electron. A positive imbalance makes Vzz more positive, but uneven p orbitals, which aren't counted, often outweigh it.", "The isomer shift is against a source in Pt, from the density at the nucleus by a straight line that is fitted to the measured shifts of 12 sites. It misses those by nearly a fifth of their range, so the shift isn't given as a value."]}, "run_times": {"this_property": ["r²SCAN single point with electric field gradients (5 atoms, 3,840 k-points): 1.8 min on 4 vCPUs (Intel Xeon).", "r²SCAN single point with electric field gradients on a coarser k-mesh as a check (5 atoms, 1,600 k-points): 88 s on 4 vCPUs (Intel Xeon).", "r²SCAN single point (5 atoms, 864 k-points): 37 s on 4 vCPUs (Intel Xeon).", "Together these used 15 vCPU-minutes."]}}